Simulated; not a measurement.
{"formula": "CsPuBr6", "space_group": "R-3m", "property": "Bader charges", "method": {"name": "r²SCAN+U (U = 1 eV on Pu), with Bader's analysis of the density", "program": "our DFT code", "known_error": "In our tests on over 100 crystals, our DFT code's and VASP's mean charges of an element differed by 0.01 e in the median, and by about 0.3 e at most, in perchlorates, where our DFT code's match a calculation with all the electrons."}, "notes": ["A Bader charge is not an oxidation state: in a salt it's usually smaller, and in an alloy it also counts how the atoms share the space.", "Our own script averages the atoms' charges, and gives any maximum of the density on a bond between two like atoms of a non-metal or metalloid to those atoms.", "The values leave out spin–orbit coupling.", "The remaining notes are on the crystal's structure and ground state.", "r²SCAN+U can choose the wrong magnetic order, or give one to a crystal that really has none."], "caution": "The crystal's structure or ground state is in some doubt; see the notes after the results.", "values": {"mean_charges_e": {"Cs": 0.88, "Pu": 2.06, "Br": -0.49}, "mean_basin_volumes_Å3": {"Cs": 40.5, "Pu": 18.2, "Br": 41.6}}, "structure": {"cell": {"a": 10.629, "c": 9.539}, "sites": [["Cs", "3a", 0, 0, 0], ["Pu", "3b", 0, 0, 0.5], ["Br", "18h", 0.1186, 0.8814, 0.665]], "relaxed_in": "r²SCAN+U (U = 1 eV on Pu)", "starting_structure": "a calculated one from the Alexandria database"}, "ground_state": {"method": "r²SCAN+U", "program": "our DFT code", "energy_above_hull_meV_per_atom": 96, "magnetic_order": "antiferromagnetic"}, "notes_on_the_results": {"notes": ["The remaining notes are on the crystal's structure and ground state.", "The ground state's moments on plutonium are the spins alone, without the orbital moments that spin–orbit coupling brings. The real moments on plutonium, and their order, may be quite different, or they may vanish.", "In its magnetic order, a distortion strains the crystal by up to 0.2% and shifts atoms by up to 0.01 Å, which is averaged out in the structure that is given."]}, "run_times": {"this_property": ["Our DFT code, r²SCAN+U single point with Bader charges (16 atoms, 72 k-points, spin-polarised): 39 s on 16 vCPUs (Intel Xeon)."]}}